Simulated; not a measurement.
{"formula": "Ca3P4O13", "space_group": "C2/c", "property": "relaxed structure and formation energy", "method": {"name": "r²SCAN", "program": "dft", "known_error": "On oxides and halides in our tests, it missed measured formation enthalpies by 0.07 eV per atom and volumes by 1% on average. Its competing phases and elements may have used any of our builds. Put on one zero, their energies agreed within 0.13 meV per atom in nine of ten, but about one magnetic run in fifty ended in another state."}, "notes": ["The hull is built from a list of measured and predicted phases of these elements, in the same method. Most of those were relaxed by a learned potential and then loosely by DFT, which in a few left the potential's cell as it was.", "A label such as Ca1 counts that element's sites, in the structure's order.", "The formation energy is relative to fcc Ca, black P (measured enthalpies usually start from red P or else from white P, which lies higher) and O₂ molecules.", "Our list of phases has no other structure of this formula, so none was compared.", "The gap in r²SCAN is typically 20 to 30% too narrow, by our tests."], "values": {"formation_energy_eV_per_atom": -2.85, "energy_above_hull_meV_per_atom": 26, "cohesive_energy_eV_per_atom": 5.69, "band_gap_eV": 6.1, "gap_is_direct": false, "least_direct_gap_eV": 6.14, "density_g_per_cm3": 3.03, "volume_Å3_per_atom": 12.39, "magnetic_order": "none", "dimensions_of_bonding": 3, "is_polar": false, "nearest_neighbours_Å": {"P–O": 1.49, "Ca–O": 2.31}, "neighbours": {"Ca1": "11 O (7 at 2.40 to 2.73 and 4 at 3.08 to 3.13 Å)", "Ca2": "7 O at 2.31 to 2.55 Å [1 more O at 3.27 Å]", "P1 and P2": "4 O at 1.49 to 1.63 Å", "O1": "2 P at 1.60 Å (140° apart) and 1 Ca at 2.73 Å", "O2 and O6": "1 P at 1.49 to 1.52 Å and 3 Ca (2 at 2.37 to 2.54 and 1 at 3.08 to 3.13 Å)", "O3": "2 P at 1.56 and 1.63 Å (141° apart)", "O4, O5 and O7": "1 P at 1.49 to 1.52 Å and 2 Ca at 2.31 to 2.56 Å"}, "shortest_distances_of_other_pairs_Å": {"Ca–P": 3.03, "Ca–Ca": 3.79}, "lowest_mixture_of_other_formulas": [{"formula": "Ca2P2O7", "space_group": "P4_1", "share_of_atoms": 0.55, "formation_energy_eV_per_atom": -3.003}, {"formula": "CaP2O6", "space_group": "Cc", "share_of_atoms": 0.45, "formation_energy_eV_per_atom": -2.721}], "energy_above_that_mixture_meV_per_atom": 26}, "structure": {"cell": {"a": 13.632, "b": 8.175, "c": 9.371, "beta": 108.43}, "sites": [["Ca", "4e", 0, 0.0724, 0.25], ["Ca", "8f", 0.2059, 0.2031, 0.6871], ["P", "8f", 0.0852, 0.196, 0.9802], ["P", "8f", 0.1099, 0.473, 0.3546], ["O", "4e", 0, 0.4066, 0.25], ["O", "8f", 0.0271, 0.1438, 0.5829], ["O", "8f", 0.0822, 0.3937, 0.9546], ["O", "8f", 0.1489, 0.1155, 0.8932], ["O", "8f", 0.1286, 0.178, 0.1495], ["O", "8f", 0.1585, 0.3266, 0.4448], ["O", "8f", 0.1703, 0.4604, 0.7597]], "relaxed_in": "r²SCAN", "before_relaxation": {"source": "a calculated one from the Open Quantum Materials Database", "space_group": "C2/c", "cell": {"a": 14.047, "b": 7.99, "c": 9.256, "beta": 110.93}, "sites": [["Ca", "4e", 0, 0.0934, 0.25], ["Ca", "8f", 0.2029, 0.1819, 0.6846], ["P", "8f", 0.0839, 0.1895, 0.9904], ["P", "8f", 0.1119, 0.4796, 0.3578], ["O", "4e", 0, 0.4118, 0.25], ["O", "8f", 0.0293, 0.1545, 0.5556], ["O", "8f", 0.0911, 0.3919, 0.971], ["O", "8f", 0.1323, 0.1016, 0.8871], ["O", "8f", 0.14, 0.1621, 0.1634], ["O", "8f", 0.1633, 0.3269, 0.4448], ["O", "8f", 0.1648, 0.4436, 0.7597]]}}, "notes_on_the_results": {"notes": ["DFT reaches this structure both by itself and after a learned potential has taken the relaxation's first steps. No distortion of lower symmetry was looked for, except any that an order of spins or orbitals brings, so the crystal may be unstable against one.", "Through its 11 O, Ca1 shares edges with 8 Ca and 6 P. Through its 7 O, Ca2 shares edges with 4 Ca and 1 P, and corners with 2 Ca and 5 P. Through its 4 O, P1 shares edges with 2 Ca, and corners with 3 Ca and 1 P (P–O–P 141°). Through its 4 O, P2 shares edges with 2 Ca, and corners with 2 Ca and 2 P (P–O–P 140 to 141°).", "No moments survive from a start with parallel spins.", "The band gap is indirect, from a point near k = (0.11, 0.04, 0.33) to Γ. At their nearest, the two edges' k-points lie 0.26 Å⁻¹ apart. The least direct gap lies at Γ. Here k is in the reciprocal axes of the conventional cell."]}, "run_times": {"relaxation_and_ground_state": ["The learned potential PET-MAD, first guess at the structure, which DFT may not use (40 atoms): 16 s on 4 vCPUs (Intel Xeon).", "r²SCAN single point, 3 runs (40 atoms): from 6 s (24 k-points, spin-polarised) to 21 s (84 k-points) on 16 vCPUs (AMD EPYC), summing to 45 s.", "r²SCAN relaxation, 2 runs (40 atoms): 14 s (24 k-points, 6 steps) and 15 s (16 k-points, 8 steps) on 16 vCPUs (AMD EPYC).", "r²SCAN single point with band energies, 2 runs (40 atoms, 24 k-points): 13 s (bands at 15 k-points) and 31 s (bands at 76 k-points) on 16 vCPUs (AMD EPYC).", "Together these used 33 vCPU-minutes."]}}